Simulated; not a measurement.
{"fragment": "Hf(HCl)CpNCl", "formula": "HfC5H6NCl2", "abbreviations": {"Cp": "cyclopentadienyl, C5H5"}, "face": "HfN(100)", "about": "Part of a network of reactions for the thermal atomic layer deposition of HfN on itself. The slab was cut from the crystal at rev-vdW-DF2's lattice (a = 4.529 Å), and is 6.9 Å thick, with its lowest 50% of atoms held and Hf and N outermost. In rev-vdW-DF2 it had the lowest surface energy of 6 endings with the film's own formula, of 6 low-index faces that aren't polar, each in its smallest cell. In rev-vdW-DF2's tests of this slab with Cl, CO and an adatom, a finer k-mesh than the energies' moved an energy of adsorption by up to 0.02 eV (1.1%), a wider cell (where the site was the same) by 0.01 eV (0.6%), and more held layers by 0.07 eV (3.0%), where the percentages are of those energies' mean size. Its low work function can bring the program's warning of density in the vacuum, but 7.5 Å more vacuum moved the energies of NH₃, NH₂ and Br by at most 0.001 eV (0.1% of their binding). Vibrations are taken on a rigid slab, so by the reduced mass the stretch of a bond to one of its N, other than H's, can be a quarter or more too low.", "method": "Plane-wave PAW DFT. rev-vdW-DF2 made the structures and vibrations, from starts that learned potentials proposed, and r²SCAN+rVV10, optB88-vdW and RPBE are single points on those structures. optB88-vdW is close kin to rev-vdW-DF2, so their agreement shows little, and RPBE has no dispersion, so it binds large fragments too weakly. A star marks what is adsorbed. Each fragment is alone in its cell on a clean face, where a film that grows is crowded and rough. Energies are electronic, with no zero-point energy unless they say so. The slab is Hf40N40, with its lowest 40 atoms held, in a cell of 1.03 nm² by 27.5 Å, with a dipole correction. Its k-mesh is 2×2 shifted for structures and 3×3 for energies, which are extrapolated from a Gaussian smearing of 0.2 eV. Each energy had a search for lower electronic states. rev-vdW-DF2's also tested for a magnet, and the other methods have spin only where it found one. Free molecules and solids were relaxed in rev-vdW-DF2 too, in cells and meshes of their own, and each method has one cutoff for them and the slab. Atoms count as bonded within 1.22 times the sum of their covalent radii plus 0.1 Å, and hollows of different stacking aren't told apart. Wavenumbers are with the slab held still, so by the reduced mass the stretch of a bond to one of its atoms is too low, by up to about half where that atom is much the lighter.", "search": "The learned potential PET-MAD relaxed 112 starts, which were made by docking it at random sites. It then tried 96 changes to the lowest. Another learned potential relaxed 144 more starts. DFT relaxed 7 of the proposed structures. Its state came from none of those searches' starts, but from a second search or a saddle's descent.", "known_errors": ["Against 9 binding energies of H, O and small molecules on Ru, Rh and Ir, derived from measurements, the mean absolute error was 0.33 eV (29% of the mean size) in rev-vdW-DF2, 0.49 (43%) in r²SCAN+rVV10, 0.33 (29%) in optB88-vdW and 0.29 (25%) in RPBE. In rev-vdW-DF2, all of them were too strong. RPBE's error is mostly that of NH₃ and two alkanes, which it binds too weakly or not at all. In rev-vdW-DF2, 7 differences between them of over 0.2 eV (0.61 on average) were 25% off, and 100% had the right sign. So rev-vdW-DF2 missed our pass mark (0.2 eV and 25%, with differences under 50% off and 85% right in sign). Trends between faces are barely tested. No measured case had a halogen, a precursor or a large ligand, or was on Mo or a compound.", "In all 26 whole reactions that were checked against tabulated enthalpies (of metal halides, carbonyls and RuO₄), all four methods put the way from the gaseous precursor to the film too far uphill, by a mean 1.6 to 1.9 eV a molecule (47% to 57% of the mean size). Their spread doesn't show this error, and how it's shared among the steps is unknown.", "A random 75 early fragments were searched again, about three times as hard and from another seed. In rev-vdW-DF2 that found a state over 0.1 eV lower (3% of a mean formation energy) in 6 of them, by at most 0.8 eV. The larger ones among them had had about 50 to 65 starts on PET-MAD, where later ones have 112."], "first_starts_that_became_something_else_on_PET-MAD": {"HfCp(NH)Cl2*": 32, "HfCpNCl2* + H*": 19, "HfCpNCl* + HCl*": 14, "Hf(CpH)NCl2*": 7, "others": 26}, "formation_energy_eV": {"reaction": "Hf(solid) + 5 CH4(g) + 2 HCl(g) + NH3(g) → Hf(HCl)CpNCl* + 9.5 H2(g)", "rev-vdW-DF2": 0.95, "r²SCAN+rVV10": 0.55, "optB88-vdW": 0.43, "RPBE": 3.85, "range": "3.42 eV, 237% of their mean size (0.52 eV without RPBE)", "signs": "agree"}, "in_rev-vdW-DF2": {"bonded": "Hf to 4 Hf and 1 N; C to 1 Hf (×2); C to 2 Hf (×3); Cl to 1 Hf; N to 1 Hf", "bonds_to_the_slab_Å": {"Hf1–N(s)": [2.16], "Hf1–Hf(s)": [3.0, 3.19, 3.23, 3.27], "C2–Hf(s)": [2.48], "C4–Hf(s)": [2.4, 2.62], "C6–Hf(s)": [2.47, 2.51], "C8–Hf(s)": [2.36, 2.67], "C10–Hf(s)": [2.4], "Cl14–Hf(s)": [2.68], "N15–Hf(s)": [1.97]}, "own_bonds_Å": {"Hf1–C2": 2.28, "C2–C4": 1.52, "C4–C6": 1.5, "C6–C8": 1.5, "Hf1–C10": 2.42, "C2–C10": 1.57, "C8–C10": 1.5, "Hf1–Cl12": 2.95, "Cl12–H13": 1.3, "Hf1–Cl14": 2.56, "Hf1–N15": 1.91}, "bader_charge_e": -2.22, "bader_charges_e": {"Hf1": 2.0, "C2": -0.52, "C4": -0.34, "C6": -0.36, "C8": -0.33, "C10": -0.48, "Cl12": -0.31, "Cl14": -0.74, "N15": -1.44}, "work_function_eV": {"clean": 2.87, "with_it": 3.09}, "d_band_centre_of_the_bonded_atoms_when_clean_eV": 1.44, "largest_move_of_a_slab_atom_Å": 0.33, "wavenumbers_cm-1": "45 58 79 86 103 113 150 170 182 193 216 235 253 274 301 326 346 374 436 526 627 683 710 724 730 752 776 818 873 894 904 930 1025 1027 1137 1187 1207 1244 1255 2681 2783 2873 2932 2940 2974", "structure_Å": "Hf1 0.00 0.00 2.19; C2 1.86 1.31 2.40; H3 1.43 1.61 3.39; C4 3.03 2.20 2.05; H5 3.07 3.14 2.64; C6 4.28 1.38 2.00; H7 5.15 1.69 2.61; C8 3.88 -0.06 2.05; H9 4.52 -0.76 2.61; C10 2.41 -0.16 2.36; H11 2.22 -0.76 3.27; Cl12 -0.07 -0.23 5.13; H13 -0.72 -1.31 4.81; Cl14 -0.80 -2.40 2.59; N15 -1.62 1.01 2.12; Hf(s) 1.27 2.07 0.12; Hf(s) 2.32 -1.02 0.12; Hf(s) -1.95 1.06 0.18; Hf(s) -0.89 -2.13 -0.08; N(s) 0.15 -0.03 0.03; Hf(s) 4.17 2.91 0.07; Hf(s) 5.13 0.04 0.05"}, "doubts": ["Some of these results are doubtful; see the notes after them."], "notes_on_the_results": {"doubts": ["In DFT 6 of its 7 starts didn't stay whole, and the lowest of those became HfCpNCl* + HCl*, so this minimum may be a high and short-lived one, whose energy is no guide to how strongly the face binds it."]}, "run_times": ["a search for a fragment's poses with the learned potential PET-MAD (95 atoms): 1,708 s on 16 vCPUs (Intel Xeon).", "relaxations with a learned potential, and not DFT (95 atoms): 24 s on one shared H100.", "rev-vdW-DF2 relaxation of a slab, 8 runs (80 to 95 atoms): 41 to 1,077 s each on 16 vCPUs (AMD EPYC, Intel Xeon).", "rev-vdW-DF2 single point on a slab, with a search for lower electronic states, 3 runs (80 to 95 atoms): 36 to 578 s each on 16 vCPUs (AMD EPYC).", "r²SCAN+rVV10 single point on a slab, with a search for lower electronic states, 2 runs (80 to 95 atoms): 328 to 329 s each on 16 vCPUs (AMD EPYC, Intel Xeon).", "optB88-vdW single point on a slab, with a search for lower electronic states, 2 runs (80 to 95 atoms): 90 to 99 s each on 16 vCPUs (AMD EPYC, Intel Xeon).", "RPBE single point on a slab, with a search for lower electronic states, 2 runs (80 to 95 atoms): 84 to 116 s each on 16 vCPUs (AMD EPYC, Intel Xeon).", "rev-vdW-DF2 force constants of an adsorbate by finite differences in the DFT code, 3 runs (95 atoms): 555 to 972 s each on 16 vCPUs (AMD EPYC)."]}